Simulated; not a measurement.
{"step": "N2O* → NO* + N*", "covered_by": "O*, 10 in the cell, or 9.9 a nm²", "face": "Rh(111)", "about": "Part of a network of reactions for the thermal atomic layer deposition of Rh on itself. The slab was cut from the crystal at rev-vdW-DF2's lattice (a = 3.811 Å), and is 6.6 Å thick, with its lowest 50% of atoms held. In rev-vdW-DF2's tests of this slab with Cl, CO and an adatom, a finer k-mesh than the energies' moved an energy of adsorption by up to 0.01 eV (0.6%), a wider cell (where the site was the same) by 0.04 eV (2.1%), and more held layers by 0.06 eV (3.0%), where the percentages are of those energies' mean size. The clean slab has no moment in rev-vdW-DF2, but r²SCAN+rVV10 has a magnetic state that is 3 meV an atom lower, which isn't used.", "method": "Plane-wave PAW DFT in our DFT code. rev-vdW-DF2 made the structures and vibrations, from starts that learned potentials proposed, and r²SCAN+rVV10, optB88-vdW and RPBE are single points on those structures. optB88-vdW is close kin to rev-vdW-DF2, so their agreement shows little. RPBE has no dispersion, so it binds large fragments too weakly, to the slab and to each other. A star marks what is adsorbed. Energies are electronic, with no zero-point energy unless they say so. PET-MAD ran with D3 dispersion. The slab is Rh64, with its lowest 32 atoms held, in a cell of 1.01 nm² by 22.5 Å, with a dipole correction. Its k-mesh is 2×2 shifted for structures and 3×3 shifted for energies, which are extrapolated from a Gaussian smearing of 0.2 eV. Each energy had a search for lower electronic states. rev-vdW-DF2's also tested for a magnet, and the other methods have spin only where it found one. In a bond or a structure the slab's atoms are marked (s) and the layer's (l), and z is from the slab's highest atom under the layer alone. Atoms count as bonded within 1.22 times the sum of their covalent radii plus 0.1 Å, and hollows of different stacking aren't told apart. Wavenumbers are with the slab held still, so by the reduced mass the stretch of a bond to one of its atoms is too low, by up to about half where that atom is much the lighter. The layer is held still too, so the stretch of a heavy atom's bond to one of its light atoms can be several times too low. The layer's copies are spectators, and whatever the equation names is added to them. Every structure has that same count, which stay whole on the slab but are arranged anew, and its energy is taken against the layer alone, as its own search arranged it, which needn't be the lowest way. What is added can squeeze the spectators into the rest of a small cell, which can cost more than on a wide face at this coverage. Only a metal atom that is added, bare or in a complex, may bond to spectators, and not if one of its ligands is their like. Any other bond to one counts as another species, and so as another step. Whether such a layer would form, or last at a process's temperature, isn't tested here. Each reactant and product is at its lowest found, in a cell of its own with the whole layer. But N2O* was sought by landing the free molecule, so a lower form may lie behind a barrier. A path may pass through such a form, and the values still count from the given one.", "the_layer_alone_in_rev-vdW-DF2": {"copies_by_their_bonds": {"O to 3 Rh": 10}}, "search": "The learned potential PET-MAD began 18 scans and 40 guesses with the bonds half made, tried tops in 64 further arrangements of the spectators, and refined the lowest. Another search began from a low pose of N2O* that DFT had relaxed. DFT tried only the lowest few paths, and a lower one may exist. Moves between sites, of the spectators too, are taken to be faster than the step.", "known_errors": ["Against 15 barriers of small molecules on Ru, Rh, Ir and NiAl, derived from measurements (three are those of functionals that match molecular beams, one of them RPBE), the mean absolute error was 0.41 eV (46% of the mean size) in rev-vdW-DF2, 0.50 (55%) in r²SCAN+rVV10, 0.35 (39%) in optB88-vdW and 0.16 (18%) in RPBE. On average rev-vdW-DF2 put the 7 from the gas 0.56 eV (77%) too low, the 5 splittings on the surface 0.29 eV (31%) too low and the 3 recombinations 0.28 eV (22%) too high. In rev-vdW-DF2, 29 differences between them of over 0.2 eV (0.87 on average) were 58% off, and 86% had the right sign. So rev-vdW-DF2 missed our pass mark (0.2 eV and 25%, with differences under 50% off and 85% right in sign). RPBE met it. Trends between faces are barely tested. No measured case had a halogen, a precursor or a large ligand, or was on Mo or a silicide.", "That check is of clean faces. Among spectators only two values were checked, water's binding among O on Ru and CO's barrier to burning among O on Rh (with 0.44 of a layer, against the measured 0.5), and the mean absolute error was 0.18 eV (20% of the mean size) in rev-vdW-DF2, 0.33 (37%) in r²SCAN+rVV10, 0.18 (21%) in optB88-vdW and 0.27 (30%) in RPBE. These are too few for a pass.", "A lower arrangement may exist. A fragment that is no step's reactant has seldom had such a start.", "Of 161 random states and tops on covered faces, a search twice as long from another seed found one lower by over 0.1 eV for 29 (18%), by 1.12 eV at most, and only a higher one for 25. It found one for 1 of the 2 that had none.", "In 14 random cases with no spin in the narrower cells, VASP's r²SCAN+rVV10 gave the saddles' heights over their two ends within 0.008 eV of this program's on average (1.0% of their mean size), and 0.04 eV at worst."], "outcome": "The top is a saddle that was converged on DFT's forces, with a negative curvature along its mode. DFT relaxations from its two sides gave the structures before and after it. Those could stop at 0.05 eV/Å, so either may be a shelf and no true minimum. The saddle's mode hardly changes the reacting N–N distance, so it's mainly another motion, such as a turn, a slide or an approach to the slab.", "top_above_the_reactants_eV": {"covered": {"r²SCAN+rVV10": 1.54, "optB88-vdW": 1.53, "RPBE": 1.83}, "clean": {"rev-vdW-DF2": 0.2, "r²SCAN+rVV10": 0.16, "optB88-vdW": 0.19, "RPBE": 0.37}}, "top_above_the_free_molecule_eV": {"covered": {"r²SCAN+rVV10": 1.24, "optB88-vdW": 1.23, "RPBE": 1.95, "signs": "agree"}, "clean": {"rev-vdW-DF2": -0.4, "r²SCAN+rVV10": -0.63, "optB88-vdW": -0.38, "RPBE": 0.59}}, "top_above_the_products_eV": {"covered": {"r²SCAN+rVV10": 1.49, "optB88-vdW": 1.08, "RPBE": 0.81}, "clean": {"rev-vdW-DF2": 2.1, "r²SCAN+rVV10": 2.21, "optB88-vdW": 2.06, "RPBE": 2.11}}, "reaction_energy_eV": {"covered": {"rev-vdW-DF2": 0.29, "r²SCAN+rVV10": 0.05, "optB88-vdW": 0.45, "RPBE": 1.02, "range": "0.97 eV, 214% of their mean size (0.40 eV without RPBE)", "signs": "agree"}, "clean": {"rev-vdW-DF2": -1.91, "r²SCAN+rVV10": -2.05, "optB88-vdW": -1.86, "RPBE": -1.74}}, "rise_of_the_top_from_the_clean_face_eV": {"r²SCAN+rVV10": 1.87, "optB88-vdW": 1.61, "RPBE": 1.35, "signs": "agree"}, "entrance": "PET-MAD pressed the molecule through the layer onto the slab and lifted it off in several ways, and DFT relaxed only the highest point of the lowest one or two, with the height of its centre held and springs that keep its bonds from stretching far, which can raise it. A point whose layer then moved by over 0.8 Å is passed over, so the easiest way in may be lower. It lay 3.3 Å from the slab, and at 0.31 eV against the free molecule in rev-vdW-DF2. It was still 1.9 Å above the layer there, so that energy probably comes from bending the molecule or rearranging the layer, which weren't told apart. It may be a real cost of getting ready to bind, or may be the search's.", "rates": {"about": "By transition-state theory, at kT/h over the highest in free energy of the top and the two sides, with no tunnelling, diffusion or count of equivalent paths. Where two fragments meet, a constant is per site, and is to be multiplied by both coverages. The adsorbate's atoms vibrate harmonically on a rigid slab, with imaginary modes and those under 50 cm⁻¹ raised to that, which understates the entropy of what is loosely bound. They leave out the layer's own vibrations and the entropy of its arrangements.", "°C": [200, 300, 400], "forward": {"rev-vdW-DF2_zero_point_change_to_the_top_eV": -0.05, "rev-vdW-DF2_prefactor_over_the_top_at_300_°C_per_s": "6.0e+10", "log10_rate_constant_per_s": {"rev-vdW-DF2": [-4.4, -1.8, 0.1], "r²SCAN+rVV10": [-5.1, -2.3, -0.4], "optB88-vdW": [-4.9, -2.2, -0.3], "RPBE": [-8.2, -4.9, -2.5], "range": [3.8, 3.1, 2.6], "range_without_RPBE": [0.7, 0.5, 0.5]}}, "backward": {"rev-vdW-DF2_zero_point_change_to_the_top_eV": -0.03, "rev-vdW-DF2_prefactor_over_the_top_at_300_°C_per_s": "3.2e+13", "log10_rate_constant_per_s": {"rev-vdW-DF2": [1.1, 3.3, 4.9], "r²SCAN+rVV10": [-2.1, 0.7, 2.6], "optB88-vdW": [2.3, 4.3, 5.7], "RPBE": [5.1, 6.6, 7.7], "range": [7.2, 5.9, 5.1], "range_without_RPBE": [4.4, 3.6, 3.1]}}, "from_the_gas": {"about": "Of an ideal gas that is trapped at every collision, and then either leaves or takes this step, on 15 sites a nm². It assumes a free way to where the path begins, which may be a ready hole in the layer, so the real chance may be orders of magnitude lower.", "collisions_per_site_and_s_at_10_Pa": [12000.0, 11000.0, 10000.0], "log10_chance_per_collision_if_the_way_in_is_free": {"rev-vdW-DF2": [-16.6, -14.2, -12.5], "r²SCAN+rVV10": [-16.4, -14.1, -12.4], "optB88-vdW": [-16.3, -14.0, -12.3], "RPBE": [-24.0, -20.3, -17.7], "range": [7.7, 6.3, 5.4], "range_without_RPBE": [0.3, 0.2, 0.2]}}}, "in_rev-vdW-DF2": {"apart": {"N2O*": "it lies clear of the slab", "N*": "N to 3 Rh", "NO*": "N to 3 Rh"}, "along_the_path": {"before": {"eV_against_the_top_on_the_structures_mesh": -0.02, "parting_N1–N2_Å": 1.75, "bonded": "N to 3 Rh"}, "top": {"eV_against_the_top_on_the_structures_mesh": 0.0, "parting_N1–N2_Å": 1.87, "bonded": "N to 3 Rh"}, "after": {"eV_against_the_top_on_the_structures_mesh": -0.78, "parting_N1–N2_Å": 2.94, "bonded": "N to 3 Rh (×2)"}}, "at_the_top": {"bonds_to_the_slab_Å": {"N1–Rh(s)": [1.92, 1.93, 1.97]}, "own_bonds_Å": {"N2–O3": 1.14}, "bader_charge_e": -0.4, "bader_charges_e": {"N1": -0.61, "N2": 0.55, "O3": -0.34}, "work_function_eV": {"the_layer_alone": 6.58, "with_it": 6.03}, "wavenumbers_cm-1": "27i 55 144 170 377 470 515 629 1807", "to_the_nearest_spectators_Å": ["N1–O(l) 2.78", "N1–O(l) 3.05", "O3–O(l) 3.34"]}}, "notes": ["N2O* is bound differently on the clean face (N to 2 Rh; N to 1 Rh), so the two faces' values are of unlike states.", "In RPBE the reactant lies above the free molecule at this structure, so barriers and rates from that state mean little there."], "run_times": ["a search for a fragment's layers with the learned potential PET-MAD (84 atoms): 712 s on 16 vCPUs (AMD EPYC).", "anneals by molecular dynamics, and relaxations with a learned potential, and not DFT (74 atoms): 93 s on one shared H100.", "relaxations with a learned potential, and not DFT (74 atoms): 2 s on one shared H100.", "rev-vdW-DF2 relaxation of a slab in our DFT code, 5 runs (74 atoms): 32 to 43 s each on 16 vCPUs (AMD EPYC).", "rev-vdW-DF2 single point on a slab in our DFT code, with a search for lower electronic states, 3 runs (74 to 77 atoms): 22 to 258 s each on 16 vCPUs (AMD EPYC).", "a search for a fragment's poses with the learned potential PET-MAD (67 atoms): 658 s on 16 vCPUs (AMD EPYC).", "a search for a step's saddles with the learned potential PET-MAD, 3 runs (67 to 77 atoms): 582 to 1,141 s each on 16 vCPUs (AMD EPYC).", "a search for a fragment's poses among spectators with the learned potential PET-MAD (77 atoms): 628 s on 16 vCPUs (Intel Xeon).", "rev-vdW-DF2 search for a saddle and its ends in our DFT code, with the learned potential PET-MAD choosing the steps, 2 runs (77 atoms): 670 to 748 s each on 16 vCPUs (AMD EPYC).", "r²SCAN+rVV10 single point on a slab in our DFT code, with a search for lower electronic states, 2 runs (74 to 77 atoms): 106 to 137 s each on 16 vCPUs (AMD EPYC).", "optB88-vdW single point on a slab in our DFT code, with a search for lower electronic states, 2 runs (74 to 77 atoms): 40 to 52 s each on 16 vCPUs (AMD EPYC).", "RPBE single point on a slab in our DFT code, with a search for lower electronic states, 2 runs (74 to 77 atoms): 33 s each on 16 vCPUs (AMD EPYC).", "rev-vdW-DF2 force constants of an adsorbate by finite differences in our DFT code (77 atoms): 383 s on 16 vCPUs (Intel Xeon)."]}